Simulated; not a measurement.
{"defect": "a dangling bond on N, backed by two Ga and one Al", "passivant": "Se in place of the N", "place": "1.1 Å into the Al₀.₂₅Ga₀.₇₅N from interface 2, the N face, (000-1), of Al₀.₂₅Ga₀.₇₅N under Si₃N₄", "stack": "Si₃N₄ on the polar faces of Al₀.₂₅Ga₀.₇₅N", "series": ["one dangling bond's passivants (at H163, a dangling bond on N, backed by two Ga and one Al) in a stack of Si₃N₄ on the polar faces of Al₀.₂₅Ga₀.₇₅N, by the passivant", "Se in place of the N on the dangling bonds in a stack of Si₃N₄ on the polar faces of Al₀.₂₅Ga₀.₇₅N"], "model": "The clean cell has 292 atoms and is 11.5 × 11.5 Å in the plane. It repeats 12 Å of Al₀.₂₅Ga₀.₇₅N and 11 Å of amorphous Si₃N₄, with no vacuum. In the plane the Al₀.₂₅Ga₀.₇₅N has r²SCAN's lattice constant of GaN (a = 3.184 Å). About a quarter of each plane's cations are Al, at random, but its band edges are an ordered alloy's. The film is one small network of about 3.0 g/cm³, which stands in for the glass. 10% of its atoms are H, which its band edges and permittivity leave out. Interface 1 has ten Ga–N and three Al–N bonds to the film. Interface 2 has seven N–Si bonds to the film, with three threefold N atoms left unbonded to it. Both faces' bonding was chosen by counting electrons, to fill every bond and to offset the crystal's polarisation. In r²SCAN the highest filled level, which lies mostly on N in the film, is 0.5 eV over the channel's valence edge. The cell has one twofold N atom, five fourfold N atoms and one fivefold Si atom. The cell has the bonds of a model of Si₃N₄ on the polar faces of GaN. That is one of 48 networks that were annealed by switching bonds under a model of springs, with 21 H atoms on chosen sorts of site. The learned potential PET-MAD relaxed the lowest, and r²SCAN chose among eight for a low energy, a clean gap, a small field in the channel and a usual density. The cell was aged until 47 anneals and pushes with PET-MAD proposed nothing that r²SCAN put 0.01 eV lower. r²SCAN then relaxed its atoms and its period. A real interface has many local structures, and this is only one.", "method": "Plane-wave PAW DFT in our DFT code, with waves that fade out about a cutoff of 510 eV and end at 561, the one k-point (¼, ¼, ¼) and 0.01 eV of Gaussian smearing. The meta-GGA r²SCAN and the screened hybrid HSE06 each relaxed all the atoms, at a fixed lattice. The learned potential PET-MAD, which knows no charge, relaxed 12 starts of the bare defect and 17 with the passivant, and proposed their forms. Rough neutral single points, and then the relaxed states' orbitals, suggested which charges could be stable with the Fermi level between about 0.0 and 4.9 eV on HSE06's scale below. No charge past ±4 was tried, nor past ±2 in a cell that differs from the clean one only by an O atom or an added H. r²SCAN relaxed the likeliest forms, and any that were built by rule, with the charge +3, +2, +1, 0 or −1 when bare and +2, +1 or 0 with the passivant. HSE06 relaxed the lowest of them, and further starts. Each charge's lowest state was then solved again with a free spin and a search for lower electronic states. A charge counts only if it stays at the defect, and its periodic images are removed by this study's own solution of Komsa and Pasquarello's model for layered dielectrics. The single points are only of the charges that HSE06 holds. So small a cell can't show a shallow level. A layer's band edges are calculated apart, in the same functional on a k-mesh, and lined up by the potential at its inner atoms. They are the bulk material's, and lack a thin layer's confinement, though a monolayer's are those of the lone sheet. A crystal's have r²SCAN's shift from spin–orbit coupling, which nothing else has, and a glass's lie in the tails of its bands. No energy has vibrations or temperature.", "known_errors": "Against 10 measured activation energies of H₂'s reaction with dangling bonds and of the H's loss, with zero-point terms, HSE06 was 0.35 eV off on average (16% of their size). That missed our marks, but beat predicting no change between like cases. The others' mean misses were: HISS 0.36 eV (17%), r²SCAN 0.39 eV (18%). At the Si and Ge of a channel, its barriers counted from H₂ in the gas were on average 0.33 eV too low (21%), and its energies to free an H atom 0.48 eV too high (18%). Some of the measured barriers count from H₂ dissolved in the oxide, which could move that first error by 0.1 eV (6%) either way. Those are all in Si, SiGe, SiC or SiO₂, and no other material's, passivant's or step's energy was checked. r²SCAN's anharmonic X–H stretches were on average 2.6% from 12 measured ones, some of them on free surfaces. That failed our check, as it did no better between like cases than predicting no change. Against 10 measured levels of dangling bonds at Si and SiC under SiO₂, HSE06 was 0.58 eV off on average (28% of the gap). That failed our check, as it did no better between like cases than predicting no change. On Si its +1/0 levels were on average 0.31 eV too low (28%), and its 0/−1 levels 0.13 eV too high (12%). On SiC those of a C adatom over a second-layer C, which may not be the measured centre, were 2.01 eV too high (62%). On the hollow site, which was tried afterwards, its +1/0 level was 0.43 eV too low (13%), and its 0/−1 level 0.92 eV too high (28%). Against 46 measured levels of main-group defects in bulk crystals, placed in the middle of such stacks' channels, HSE06 gave a value for 43, and was 0.13 eV off on average (7% of the gap). That missed our marks, but beat predicting no change between like cases. Against 24 measured levels of transition metals placed likewise, HSE06 was 0.18 eV off on average (13% of the gap). That passed our check. Against 9 measured levels in insulators, which are less surely assigned, HSE06 gave a value for 7, and was 0.54 eV off on average (8% of the insulator's calculated gap), mostly too low. That missed our marks, but beat predicting no change between like cases. Against 36 measured valence offsets at insulators, HSE06 was 0.73 eV off on average (36% of their size), mostly too low. That missed our marks, but beat predicting no change between like cases. HSE06's isotropic hyperfine couplings were a median of 22% from 9 measured ones. That missed our marks, but beat predicting no change between like cases. This stack's HSE06 barrier for holes from Al₀.₂₅Ga₀.₇₅N into amorphous Si₃N₄, at its (0001) face, is 0.83 eV (19% of the latter layer's calculated gap) under one laboratory's measurement. This stack's HSE06 barrier for electrons from Al₀.₂₅Ga₀.₇₅N into amorphous Si₃N₄, at its (0001) face, is 0.70 eV (94%) over one laboratory's measurement. At the nitride's K centre (a dangling bond on Si with three N behind it), HSE06 had the neutral's spin on that Si, as measured, at 6 of 6 sites, and the measured negative U at 2 of 6 sites (with no value at 1). The mean of its two levels was 1.22 eV too low (27% of the gap). This is no independent check. A 4×4 k-mesh moved r²SCAN's formation energies of seven defects by up to 0.03 eV (about 1%) in a stack on Si that is 12 Å wide, and a Si vacancy's by 0.18 eV (about 5%) in one of 11 Å. The search for forms had one round unless the method says two, and it can miss a lower one, above all in a glass. After one round, a harder search put some charge over 0.1 eV lower in r²SCAN in 18 of 70 random defects, by 0.55 eV on average (19% of those formation energies) and up to 1.3. After two, a third round did so in 8 of 50 others, by 0.47 eV on average (23% of those formation energies) and up to 1.0. A state with fewer than two unpaired electrons had our DFT code's light search for lower electronic states, and its standard one lowered none of 180 such states. In 139 defects, VASP's r²SCAN levels on the same structures differed by 0.02 eV on average (0.8% of the first layer's HSE06 gap). In 73 cases drawn at random, a wider search from another seed found a passivated form over 0.1 eV lower in r²SCAN for 21, by up to 3.44 eV (74% of its binding energy). In 69 cases, VASP's r²SCAN binding energy on the same structures differed by 0.03 eV on average (0.5%).", "notes": ["In HSE06 the valence band of amorphous Si₃N₄ reaches into the gap of Al₀.₂₅Ga₀.₇₅N, to 0.48 eV, so a level or a Fermi level under that lies in that band.", "With the passivant: Other charges were tried only in r²SCAN, which gave none that HSE06 took up. This cell can't show a shallow level."], "conventions": "Edges, levels and orbitals count from each functional's own valence edge of Al₀.₂₅Ga₀.₇₅N, where that layer comes nearest to the bare defect. A built-in field makes that edge vary with depth, which moves any energy that changes the charge. A binding energy is what it takes to remove the passivant, and a reaction energy is negative where passivation gives energy off. A solid element has its r²SCAN structure, a dense k-mesh, and no spin unless it's Cr, Mn, Fe, Co or Ni. An energy at an edge or at mid-gap has the Fermi level there in Al₀.₂₅Ga₀.₇₅N, and each defect in its lowest held charge. Atoms keep their numbers in the clean stack, added ones follow those, and z runs across the layers. Each near atom is at its periodic image nearest the defect, so a bond may cross the cell's edge. An IAO charge is an atom's charge in our DFT code's intrinsic atomic orbitals.", "band_edges_eV": {"HSE06": {"Al₀.₂₅Ga₀.₇₅N": {"valence": 0.0, "conduction": 3.72}, "amorphous Si₃N₄": {"valence": 0.48, "conduction": 4.92}}, "HISS": {"Al₀.₂₅Ga₀.₇₅N": {"valence": 0.0, "conduction": 4.6}, "amorphous Si₃N₄": {"valence": 0.43, "conduction": 5.71}}, "TASK": {"Al₀.₂₅Ga₀.₇₅N": {"valence": 0.0, "conduction": 3.68}, "amorphous Si₃N₄": {"valence": 0.55, "conduction": 5.07}}, "r²SCAN": {"Al₀.₂₅Ga₀.₇₅N": {"valence": 0.0, "conduction": 2.9}, "amorphous Si₃N₄": {"valence": 0.56, "conduction": 4.12}}, "G₀W₀ from HSE06, in the bulk crystal, on HSE06's scale, with no like correction to the defect's levels": {"known_error": "G₀W₀'s edges aren't shown to be better than the hybrids'. It has no vertex terms or vibrations, its gap of Si is 1.41 eV, or 26% over the 1.12 measured at room temperature, and a start from r²SCAN made seven crystals' gaps 6 to 15% narrower.", "Al₀.₂₅Ga₀.₇₅N": {"valence": -0.83, "conduction": 3.66}}}, "reaction_energy_at_mid-gap_eV": {"exchanging atoms with trigonal Se and N₂ molecules": {"HSE06": -0.99, "HISS": -1.04, "r²SCAN": -0.65}}, "effect on the gap of Al₀.₂₅Ga₀.₇₅N": {"bare, it has a deep level in the gap; with the passivant, it is neutral across the gap": ["HSE06", "HISS", "r²SCAN"]}, "lowest_held_charges_as_the_Fermi_level_rises_through_that_gap": {"bare": {"HSE06": ["0", "−1"], "HISS": ["0", "−1"], "TASK": ["0", "−1"], "r²SCAN": ["0", "−1"]}, "passivated": {"HSE06": ["0"], "HISS": ["0"], "r²SCAN": ["0"]}}, "charge_transition_levels_eV": {"bare": {"0/−1": {"HSE06": 1.52, "HISS": 1.98, "TASK": 0.98, "r²SCAN": 1.02}}, "passivated": "No deep level was found."}, "agreement_of_the_functionals": {"all_give_the_reaction_with_the_elements_one_sign": true, "all_give_one_effect_on_the_gap": true}, "bare_at_mid-gap_in_HSE06": [{"charge": "−1", "net_spin_moment_mu_B": 0, "atoms": [{"atom": "N11", "bonds_angstrom": {"Al23": 1.812, "Ga27": 1.845, "Ga24": 1.849}, "bond_angles_degrees": [111.2, 113.6, 118.0], "iao_charge": -1.0, "iao_charge_in_the_clean_stack": -0.88}], "largest_move_of_a_host_atom_angstrom": {"within 5 Å": 0.12, "beyond": 0.05}, "localised_orbitals": [{"eV": 1.12, "spin": "both", "filling": 1.0, "share_on_the_near_atoms": 0.86, "largest_shares": {"N11": 0.54, "N5": 0.1}}], "included_correction_for_periodic_images_eV": 0.12}], "passivated_in_HSE06": [{"charge": "0", "net_spin_moment_mu_B": 0, "atoms": [{"atom": "Se293", "bonds_angstrom": {"Ga24": 2.349, "Ga27": 2.359, "Al23": 2.361}, "bond_angles_degrees": [91.9, 93.8, 95.4], "iao_charge": -0.1}], "new_bonds_angstrom": {"Al23–Se293": 2.36, "Ga24–Se293": 2.35, "Ga27–Se293": 2.36}, "largest_move_of_a_host_atom_angstrom": {"within 5 Å": 0.17, "beyond": 0.04}, "included_correction_for_periodic_images_eV": 0.0, "near_atoms_angstrom": {"Se293": [0.0, 0.0, 0.0], "Ga24": [-1.43, 1.37, 1.27], "Ga27": [1.87, 0.62, 1.3], "Al23": [-0.5, -1.95, 1.24], "H168": [0.62, -1.78, -1.68], "N263": [0.62, 2.4, -1.8], "H174": [3.07, -0.55, -0.31], "H161": [2.11, 2.31, -0.21], "H164": [-3.09, 0.85, -0.39], "N8": [0.88, -3.09, 0.53], "N5": [-2.18, -2.3, 0.76], "N12": [-0.94, 3.08, 0.54], "N13": [3.14, -0.7, 0.7], "N6": [-3.18, 0.86, 0.63], "Si196": [-0.87, 3.01, -1.22], "N14": [2.28, 2.41, 0.78], "Si167": [0.87, -3.15, -1.23]}}], "higher_forms_with_the_passivant": {"charge 0": {"HSE06": [{"eV_higher": 0.1, "net_spin_moment_mu_B": 0, "new_bonds_angstrom": {"Al23–Se293": 2.36, "Ga24–Se293": 2.34, "Ga27–Se293": 2.38, "N173–H174": 1.03}, "broken_bonds_angstrom": {"N13–H174": 1.98}}], "r²SCAN": [{"eV_higher": 0.09, "net_spin_moment_mu_B": 0, "new_bonds_angstrom": {"Al23–Se293": 2.36, "Ga24–Se293": 2.34, "Ga27–Se293": 2.37, "N173–H174": 1.03}, "broken_bonds_angstrom": {"N13–H174": 1.98}}]}}, "charges_tried_and_not_held_with_the_passivant": {"r²SCAN": {"+2": "a hole lay in the stack's own filled states, wholly or in part", "+1": "a hole lay in the stack's own filled states, wholly or in part"}}, "run_times": ["r²SCAN relaxation in our DFT code, 8 runs (291 to 292 atoms): 58 to 551 s each on 16 vCPUs (AMD EPYC, Intel Xeon).", "search of the defect's forms with the learned potential PET-MAD, 2 runs (291 atoms): 256 to 290 s each on 16 vCPUs (Intel Xeon).", "r²SCAN single point with a search for lower states in our DFT code, 3 runs (291 to 292 atoms): 137 to 347 s each on 16 vCPUs (AMD EPYC, Intel Xeon).", "r²SCAN rough single points on the proposed forms in our DFT code, 3 runs (291 atoms): 65 to 170 s each on 16 vCPUs (AMD EPYC, Intel Xeon 6975P-C).", "HSE06 relaxation in our DFT code (292 atoms): 342 s on 16 vCPUs (AMD EPYC).", "HSE06 single point with a search for lower states in our DFT code, 4 runs (291 to 292 atoms): 37 to 240 s each on one H200.", "HSE06 relaxation in our DFT code, 3 runs (291 atoms): 19 to 44 s each on one H200.", "HISS single point with a search for lower states in our DFT code, 3 runs (291 to 292 atoms): 59 to 66 s each on one H200.", "TASK single point with a search for lower states in our DFT code, 3 runs (291 to 292 atoms): 134 to 385 s each on 16 vCPUs (AMD EPYC, Intel Xeon).", "r²SCAN relaxation in our DFT code, 8 runs (291 atoms): 12 to 32 s each on one H100.", "r²SCAN single point with a search for lower states in our DFT code (291 atoms): 16 s on one H100.", "HSE06 relaxation in our DFT code, 2 runs (291 atoms): 19 s each on one H100.", "HSE06 single point with a search for lower states in our DFT code (291 atoms): 40 s on one H100.", "HISS single point with a search for lower states in our DFT code (291 atoms): 70 s on one H100."]}